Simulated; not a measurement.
{"formula": "CaPdCuZn", "space_group": "R3m", "property": "Bader charges", "method": {"name": "r²SCAN, with Bader's analysis of the density", "program": "our DFT code", "known_error": "In our tests on over 100 crystals, our DFT code's and VASP's mean charges of an element differed by 0.01 e in the median, and by about 0.3 e at most, in perchlorates, where our DFT code's match a calculation with all the electrons."}, "notes": ["A Bader charge is not an oxidation state: in a salt it's usually smaller, and in an alloy it also counts how the atoms share the space.", "Our own script averages the atoms' charges, and gives any maximum of the density on a bond between two like atoms of a non-metal or metalloid to those atoms.", "Electrons between the atoms, as in an electride, count as an atom's unless the density has a maximum there."], "structure": {"cell": {"a": 4.293, "c": 14.648}, "sites": [["Ca", "3a", 0, 0, 0], ["Pd", "3a", 0, 0, 0.1982], ["Cu", "3a", 0, 0, 0.8052], ["Zn", "3a", 0, 0, 0.4986]], "relaxed_in": "r²SCAN", "starting_structure": "a calculated one from the Alexandria database"}, "values": {"mean_charges_e": {"Ca": 1.41, "Pd": -1.04, "Cu": -0.41, "Zn": 0.05}, "mean_basin_volumes_Å3": {"Ca": 15.1, "Pd": 25.6, "Cu": 19.4, "Zn": 17.8}}, "ground_state": {"method": "r²SCAN", "program": "our DFT code", "energy_above_hull_meV_per_atom": 76, "magnetic_order": "none"}, "run_times": {"this_property": ["Our DFT code, r²SCAN single point with Bader charges (4 atoms, 3,125 k-points): 68 s on 4 vCPUs (Intel Xeon)."]}}